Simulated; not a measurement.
{"formula": "Ba13Y6F43", "space_group": "R3", "property": "relaxed structure and formation energy", "method": {"name": "r²SCAN", "program": "dft", "known_error": "On oxides and halides in our tests, it missed measured formation enthalpies by 0.07 eV per atom and volumes by 1% on average. Its competing phases and elements may have used any of our builds. Put on one zero, their energies agreed within 0.13 meV per atom in nine of ten, but about one magnetic run in fifty ended in another state."}, "notes": ["A learned potential took the relaxation's first steps, and DFT finished it. No distortion of lower symmetry was looked for, except any that an order of spins or orbitals brings, so the crystal may be unstable against one.", "The hull is built from a list of measured and predicted phases of these elements, in the same method. Most of those were relaxed by a learned potential and then loosely by DFT, which in a few left the potential's cell as it was.", "In our tests the cohesive energies of 22 transition metals missed by 0.4 eV per atom on average, and a compound carries its elements' errors in proportion.", "The states at the Fermi level are averaged over about 0.1 eV.", "A label such as Ba1 counts that element's sites, in the structure's order.", "The formation energy is relative to bcc Ba, hcp Y (ferromagnetic in r²SCAN, unlike the real metal; the moments lower that metal by about 40 meV per Y atom) and F₂ molecules.", "Our list of phases has no other structure of this formula, so none was compared."], "caution": "Some of these results are doubtful; see the notes after them.", "values": {"formation_energy_eV_per_atom": -4.271, "energy_above_hull_meV_per_atom": 31, "cohesive_energy_eV_per_atom": 5.71, "band_gap_eV": 0.0, "states_at_fermi_level_per_eV_per_atom": 0.2, "unenhanced_sommerfeld_coefficient_mJ_per_K2_per_mol_of_atoms": 0.47, "density_g_per_cm3": 5.13, "volume_Å3_per_atom": 16.36, "magnetic_order": "none", "dimensions_of_bonding": 3, "is_polar": true, "nearest_neighbours_Å": {"Y–F": 2.25, "Ba–F": 2.62}, "neighbours": {"Ba1": "9 F (3 at 2.62, 3 at 2.67 and 3 at 3.00 Å)", "Ba2 and Ba4": "10 F at 2.62 to 3.12 Å", "Ba3 and Ba5": "8 F at 2.62 to 2.75 Å [BaF₈ cube]", "Y1": "9 F at 2.28 to 2.56 Å", "Y2": "8 F at 2.25 to 2.34 Å [YF₈ square antiprism]", "F1": "3 Y at 2.56 Å", "F2": "2 Y at 2.25 and 2.26 Å (150° apart) and 1 Ba at 3.01 Å", "F3, F4, F7, F8, F10, F12, F13 and F15": "1 Y at 2.30 to 2.39 Å and 3 Ba at 2.62 to 2.87 Å", "F5 and F9": "4 Ba at 2.62 to 2.68 Å", "F6, F11 and F14": "2 Y at 2.28 to 2.31 Å (126 to 142° apart) and 2 Ba at 2.92 to 3.12 Å"}, "shortest_distances_of_other_pairs_Å": {"Ba–Y": 3.96}, "lowest_mixture_of_other_formulas": [{"formula": "Ba4Y3F17", "space_group": "P1", "share_of_atoms": 0.731, "formation_energy_eV_per_atom": -4.376, "structure_is_from": "the Materials Project"}, {"formula": "BaF2", "space_group": "Fm-3m", "share_of_atoms": 0.263, "formation_energy_eV_per_atom": -4.183, "structure_is_from": "the Materials Project"}, {"formula": "Y", "share_of_atoms": 0.005}], "energy_above_that_mixture_meV_per_atom": 31}, "structure": {"cell": {"a": 18.339, "c": 10.446}, "sites": [["Ba", "3a", 0, 0, 0], ["Ba", "9b", 0.0334, 0.2669, 0.3689], ["Ba", "9b", 0.0707, 0.5649, 0.6825], ["Ba", "9b", 0.1003, 0.6988, 0.3369], ["Ba", "9b", 0.1715, 0.4013, 0.6856], ["Y", "9b", 0.0149, 0.1354, 0.6891], ["Y", "9b", 0.1447, 0.1285, 0.3455], ["F", "3a", 0, 0, 0.5942], ["F", "9b", 0.0113, 0.0968, 0.3075], ["F", "9b", 0.0173, 0.1426, 0.9168], ["F", "9b", 0.0288, 0.2653, 0.6192], ["F", "9b", 0.0391, 0.2834, 0.1141], ["F", "9b", 0.0722, 0.8932, 0.5204], ["F", "9b", 0.0793, 0.5722, 0.9378], ["F", "9b", 0.0819, 0.5558, 0.4289], ["F", "9b", 0.0895, 0.7066, 0.5894], ["F", "9b", 0.0931, 0.6959, 0.0836], ["F", "9b", 0.1035, 0.0912, 0.7698], ["F", "9b", 0.1355, 0.1182, 0.1224], ["F", "9b", 0.1733, 0.4128, 0.4312], ["F", "9b", 0.1791, 0.0774, 0.5228], ["F", "9b", 0.1899, 0.4137, 0.9411]], "relaxed_in": "r²SCAN", "before_relaxation": {"source": "a guess, made by putting other elements into another crystal's structure, and relaxing or resizing it with learned potentials", "space_group": "R3", "cell": {"a": 18.34, "c": 10.443}, "sites": [["Ba", "3a", 0, 0, 0], ["Ba", "9b", 0.0334, 0.2664, 0.3593], ["Ba", "9b", 0.0711, 0.5646, 0.6743], ["Ba", "9b", 0.1015, 0.6992, 0.3297], ["Ba", "9b", 0.1714, 0.4014, 0.6757], ["Y", "9b", 0.0152, 0.1356, 0.6829], ["Y", "9b", 0.1454, 0.1288, 0.3385], ["F", "3a", 0, 0, 0.5934], ["F", "9b", 0.0114, 0.096, 0.3003], ["F", "9b", 0.0172, 0.1422, 0.9096], ["F", "9b", 0.0285, 0.2667, 0.61], ["F", "9b", 0.0386, 0.2837, 0.1026], ["F", "9b", 0.0717, 0.8928, 0.5134], ["F", "9b", 0.079, 0.5736, 0.9287], ["F", "9b", 0.0796, 0.5541, 0.4229], ["F", "9b", 0.0877, 0.7054, 0.5846], ["F", "9b", 0.0919, 0.6964, 0.075], ["F", "9b", 0.1068, 0.094, 0.7626], ["F", "9b", 0.138, 0.1202, 0.1155], ["F", "9b", 0.1714, 0.4115, 0.424], ["F", "9b", 0.1787, 0.0767, 0.5149], ["F", "9b", 0.1904, 0.4127, 0.9309]]}}, "notes_on_the_results": {"notes": ["Through its 8 to 10 F, each Ba shares faces with 0 to 3 Y, edges with 6 to 9 Ba and 0 to 3 Y, and corners with 0 to 3 Ba and 0 to 3 Y. Through its 9 F, Y1 shares faces with 4 Ba, edges with 4 Ba and 2 Y, and corners with 2 Y. Through its 8 F, Y2 shares faces with 3 Ba, edges with 4 Ba, and corners with 1 Ba and 4 Y.", "The relaxed crystal is itself among the listed phases, one built by analogy with a form of Ca₁₃Y₆F₄₃.", "No lower state came from starting with parallel spins.", "Its Fermi level lies about 0.2 eV above a gap of about 7.0 eV, with 1 electron between them for every 62 atoms. A functional without exact exchange, or a high symmetry, can spread out a carrier that the real crystal traps."]}, "run_times": {"relaxation_and_ground_state": ["The learned potential PET-MAD, first guess at the structure, which DFT may not use (62 atoms): 14 s on 4 vCPUs (AMD EPYC).", "r²SCAN single point, 6 runs (62 atoms): from 17 s (28 k-points, light settings) to 1.9 min (112 k-points, spin-polarised) on 16 vCPUs (AMD EPYC), summing to 6.0 min.", "r²SCAN relaxation (62 atoms, 54 k-points, 7 steps): 82 s on 16 vCPUs (AMD EPYC).", "r²SCAN single point with band energies (62 atoms, 54 k-points, bands at 44 k-points): 89 s on 16 vCPUs (AMD EPYC).", "Together these used 2.4 vCPU-hours."]}}